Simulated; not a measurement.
{"formula": "K2HgAuCl6", "space_group": "C2/m", "property": "magnetic ground state among collinear orders", "method": {"name": "r²SCAN+rVV10", "program": "dft", "known_error": "On insulators without a U in our tests, it told rightly whether a magnet has a net moment or is an antiferromagnet in 124 of 135, missed measured ordered moments by 0.4 μB on average, and gave an order to 9 of 22 that really have none. Its competing phases and elements may have used any of our builds. Put on one zero, their energies agreed within 0.13 meV per atom in nine of ten, but about one magnetic run in fifty ended in another state."}, "notes": ["The moments are spins alone, and a site's is that within a sphere whose radius is about 0.4 of its atom's shortest bond.", "A label such as Cl2 counts that element's sites, in the structure's order.", "The values with spin–orbit coupling rest on a further run, with no atom moved and the spins started along c. All the others leave it out.", "Without a U, the gap in r²SCAN+rVV10 of a compound with moments on an open d shell can be several times too narrow."], "caution": "Some of these results are doubtful; see the notes after them.", "structure": {"cell": {"a": 11.238, "b": 6.966, "c": 7.935, "beta": 116.61}, "sites": [["K", "4i", 0.2111, 0, 0.6989], ["Hg", "2a", 0, 0, 0], ["Au", "2d", 0, 0.5, 0.5], ["Cl", "4i", 0.2314, 0, 0.1065], ["Cl", "8j", 0.0567, 0.2536, 0.3314]], "relaxed_in": "r²SCAN+rVV10", "starting_structure": "a calculated one from the Alexandria database"}, "values": {"magnetic_order": "antiferromagnetic", "kind_of_order_is_decided_in_this_method": true, "net_moment_μB_per_formula_unit": 0.0, "site_moments_μB": {"Au": [0.39, -0.39], "Cl2": [0.09, -0.09]}, "with_spin_orbit": {"sizes_of_spin_moments_μB": {"Au": 0.38}}, "without_it_on_the_same_k_points": {"sizes_of_spin_moments_μB": {"Au": 0.4}}, "list_of_orders": [{"order": "the ground state's order (spins opposed in half of the Au–Au pairs at 6.62 Å and none at 7.91 Å)", "energy_meV_per_magnetic_atom": -24}, {"order": "spins opposed in half of the Au–Au pairs at 6.62 Å and all at 7.91 Å", "energy_meV_per_magnetic_atom": -21}, {"order": "spins opposed in all of the Au–Au pairs at 6.62 Å and all at 7.91 Å", "energy_meV_per_magnetic_atom": -4.2}, {"order": "spins opposed in none of the Au–Au pairs at 6.62 Å and all at 7.91 Å", "energy_meV_per_magnetic_atom": -3.8}, {"order": "parallel spins", "energy_meV_per_magnetic_atom": 0}]}, "ground_state": {"method": "r²SCAN+rVV10", "program": "dft", "energy_above_hull_meV_per_atom": 42}, "notes_on_the_results": {"notes": ["By their coarse meshes of k-points, the list's energies can be several meV off.", "Spins are opposed in half of the Au–Au pairs at 6.61 Å and in all at 6.97 Å. The spins form alternating (110) layers, 5.7 Å apart. With its spins parallel, the net moment is 1.00 μB per formula unit, which counts the spin outside the spheres too.", "This is the lowest state found from seven collinear starts. The list's distances and energies, per Au, are from rougher runs with fewer k-points, on the structure relaxed from parallel spins. With the two compared states relaxed and with the full k-points, this state lies 27 meV per Au below parallel spins. The list leaves out further states, from +0.4 up."]}}